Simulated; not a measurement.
{"material": "A free film of antipolar orthorhombic (Pbca) HfO2 with (001) faces, 6 layers of cations thick, at its crystal's own lattice, with 2 × (H2O taken up) on each face of the cell", "series": ["A free film of antipolar orthorhombic (Pbca) HfO2 with (001) faces, 6 layers of cations thick, at its crystal's own lattice, with both faces ended alike. What changes is the ending.", "A free film of a compound in the phase antipolar orthorhombic (Pbca) with (001) faces, 6 layers of cations thick, at its crystal's own lattice, with 2 × (H2O taken up) on each face of the cell. What changes is the compound.", "A free film of antipolar orthorhombic (Pbca) HfO2 with (001) faces, 6 layers of cations thick, at its crystal's own lattice, with n × (H2O taken up) on each face of the cell. What changes is the number n."], "method": "Plane-wave PAW DFT in VASP 6.6.1, with static nuclei and a 600 eV cutoff, on a neutral periodic film of Hf24O52H8 with 14 Å of vacuum and a dipole correction. It was cut from the crystal's r²SCAN+rVV10 structure (indexed on a cell of 9.976, 5.215 and 5.042 Å at 90.0°, 90.0° and 90.0°), with a face of 5.215 × 9.976 Å at 90.0°. Energies are on a 2×1 k-mesh that is shifted off Γ. Levels are on a 2×2 one with Γ, which can miss a band's edge, and so are HSE06's energies, as differences from r²SCAN+rVV10's. One-shot HSE06 is HSE06's energy and levels on r²SCAN+rVV10's orbitals, without self-consistency. There is no vibrational energy, substrate or electrode. The learned potential PET-MAD, with an electrostatic term of ours, relaxed 1996 arrangements of a face on 5 cuts of the crystal, with the inside held, and then 125 whole films. With its steps, r²SCAN+rVV10 relaxed 6 structures, and this is the lowest that keeps the phase. The others ended +0.11, +2.16, +2.24, +2.24 and +2.26 eV from it. No larger cell was searched, and no other phase unless the film fell into it. Every atom was free, with no symmetry. The other functionals' values are single points on that structure and on its crystal's. By our own marks, a film keeps its phase if at most a twentieth of its middle layers' bonds break, as few are new, and as vectors they lie within 0.35 Å of the crystal's on average. A bond that moves by over 1.2 Å counts as broken.", "known_errors": ["r²SCAN+rVV10's adsorption energies of water, with no vibrations, against 10 heats measured on oxides' powders: 39% off on average (our mark is 25%), and 10 are too large in size; the changes between them are 59% off (mark 50%), and 26 of 33 go the right way. This missed our marks.", "r²SCAN+rVV10's adsorption energies of water and ammonia, with no vibrations, against 6 from thermal desorption off single faces of TiO2 and MgO: 24% off on average (our mark is 25%), and 5 are too large in size; the changes between them are 40% off (mark 50%), and 6 of 6 go the right way. This met our marks.", "r²SCAN+rVV10's surface energies with water, against 7 measured on powders: 62% off on average (our mark is 25%), and 0 are too large in size; the changes between them are 92% off (mark 50%), and 13 of 17 go the right way. This missed our marks.", "The crystals' ionisation energies in HSE06, one-shot or self-consistent, against 9 from photoemission on oxides and GaN: 7% off on average (our mark is 10%), and 3 are too large in size; the changes between them are 71% off (mark 50%), and 24 of 27 go the right way. This missed our marks.", "A search with twice the effort, from another seed, found a lower form, by over 0.02 J/m², in 3 of 34 films with an ending or moved ions that keep their phase. The largest gain was 0.09 J/m², or 8% of their mean surface energy.", "The records give the forms so found, but a film with no such start may have missed as much.", "With hydrogen on the faces, the levels depend on which of several nearly tied arrangements is lowest. In 33 of our first 94 watered films with several forms, those within 0.1 eV of each other differed by over 0.5 eV in the vacuum's step, and by up to 1.9 eV, or 30% of an ionisation energy.", "In PBEsol, Quantum ESPRESSO's energies for each area differ from VASP's by 1.1% on average, in 82 of our bare films.", "On average over the 348 of our bare HfO2 films that had both, one-shot HSE06 differs from self-consistent HSE06 by 0.3% in the energy for each area, +0.05 eV (+0.6%) in the ionisation energy and +0.13 eV (+2.5%) in the gap.", "Another code, our DFT code, with its own PAW files, puts the polar, antipolar and tetragonal crystals' r²SCAN+rVV10 energies over the monoclinic's within 2.1 meV per cation of VASP's, and within 3.5%."], "doubts": ["Some of these results are doubtful; see the notes after them."], "thickness_at_the_crystal's_density_nm": 1.51, "r²SCAN+rVV10_phase": "Of the 84 bonds that its middle has as cut, it has broken 0, and it has made 0 new. As vectors they lie 0.03 Å from the crystal's. The coordination there is 6.8. So it keeps its phase.", "energies": {"about": "The film's energy over that of its crystal and the gases, for the area of its two faces, so it's their mean. The cell takes up 4 H2O, as free molecules at 0 K.", "surface_energy_J_per_m2": {"r²SCAN+rVV10": 0.661, "r²SCAN": 0.494, "PBEsol": 0.468, "LDA": 0.493, "one-shot HSE06": 0.446, "spread_as_percent_of_the_main_value": 33}, "the_compound's_usual_phase": "monoclinic (P2₁/c)", "the_film's_energy_over_that_phase's_crystal_and_the_gases_meV_per_cation": {"r²SCAN+rVV10": 202.7, "r²SCAN": 177.7, "PBEsol": 169.0, "LDA": 162.5, "one-shot HSE06": 177.6}, "its_own_crystal's_part_of_that_meV_per_cation": {"r²SCAN+rVV10": 24.0, "r²SCAN": 44.1, "PBEsol": 42.3, "LDA": 28.9, "one-shot HSE06": 56.9}, "coverage": "3.84 × (H2O taken up) per nm²", "energy_of_the_change_from_the_bare_film_eV": {"for": "each (H2O taken up)", "r²SCAN+rVV10": -2.515, "r²SCAN": -2.324, "PBEsol": -2.113, "LDA": -2.468, "one-shot HSE06": -2.123, "methods_agree_on_the_sign": "yes"}}, "r²SCAN+rVV10_stress": {"about": "The film's stress beyond its crystal's, as the mean of its two faces. It's positive where a face would shrink, and x is along the cell's first axis.", "surface_stress_N_per_m": {"xx": 0.51, "yy": 0.8, "xy": 0.0}}, "levels_eV": {"the_top's_vacuum_over_the_bottom's": {"r²SCAN+rVV10": 0.0, "r²SCAN": 0.0, "PBEsol": 0.0, "LDA": 0.0}, "about_the_edges": "Against the vacuum beside each face. The film's own edges are its last filled and first empty levels, wherever in the film they lie. The crystal's edges are those of the bulk, placed by the mean potential at the middle layers' cations, so they leave out surface states and confinement.", "the_film's_own_edges": {"r²SCAN+rVV10": {"top": {"ionisation_energy": 6.49, "electron_affinity": 1.5}, "bottom": {"ionisation_energy": 6.48, "electron_affinity": 1.5}, "gap": 4.99}, "one-shot HSE06": {"top": {"ionisation_energy": 7.26, "electron_affinity": 1.01}, "bottom": {"ionisation_energy": 7.26, "electron_affinity": 1.0}, "gap": 6.25}}, "the_crystal's_edges": {"r²SCAN+rVV10": {"top": {"ionisation_energy": 6.54, "electron_affinity": 1.61}, "bottom": {"ionisation_energy": 6.54, "electron_affinity": 1.61}, "gap": 4.92}, "one-shot HSE06": {"top": {"ionisation_energy": 7.3, "electron_affinity": 1.12}, "bottom": {"ionisation_energy": 7.3, "electron_affinity": 1.12}, "gap": 6.18}}, "change_in_the_crystal's_ionisation_energy_from_the_bare_film_as_the_faces'_mean": {"r²SCAN+rVV10": -1.34, "one-shot HSE06": -1.34, "methods_agree_on_the_sign": "yes"}}, "r²SCAN+rVV10_structure": {"about": "Coordinations are Hoppe's effective ones, with their weighted bond lengths. An anion's charge is Bader's, with its hydrogens'. A face's anions are those down to 1.2 Å under its outer layer of cations.", "space_group_within_0.05_A": "P2_1/c", "its_cut_leaves_two_like_faces": true, "the_crystal": {"coordination": 6.9, "bond_A": 2.132, "bader_charge_e": 2.66, "anions": ["8 O on 3 cations at 2.10 Å, -1.32 e", "8 O on 4 cations at 2.17 Å, -1.34 e"]}, "layers_of_cations_from_the_top": {"coordination": [5.6, 6.8, 6.8, 6.8, 6.8, 5.6], "bond_A": [2.079, 2.133, 2.133, 2.133, 2.132, 2.079], "bader_charge_e": [2.64, 2.66, 2.66, 2.66, 2.66, 2.64]}, "spacings_between_them_A": [2.458, 2.52, 2.515, 2.52, 2.458], "their_changes_from_the_crystal's_percent": [-2.5, 0.0, -0.2, 0.0, -2.5], "each_face's_anions_and_any_foreign_ones_inside": {"top": ["2 O on 2 cations at 1.98 Å, -1.28 e", "2 O on 3 cations at 2.09 Å, -1.30 e", "2 O on 4 cations at 2.19 Å, -1.34 e", "2 OH on 1 cation at 2.01 Å, -0.67 e", "2 OH on 2 cations at 2.18 Å, -0.69 e"], "bottom": ["2 O on 2 cations at 1.98 Å, -1.28 e", "2 O on 3 cations at 2.09 Å, -1.30 e", "2 O on 4 cations at 2.19 Å, -1.34 e", "2 OH on 1 cation at 2.01 Å, -0.67 e", "2 OH on 2 cations at 2.18 Å, -0.69 e"]}, "cell_A": [[5.215, 0.0, 0.0], [0.0, 9.976, 0.0], [0.0, 0.0, 31.6]], "fractional_positions": {"H": "0.5882 0.0790 0.7777; 0.0879 0.4216 0.7777; 0.0158 0.0641 0.7498; 0.5157 0.4362 0.7498; 0.9843 0.9361 0.2503; 0.4845 0.5638 0.2503; 0.9123 0.5784 0.2223; 0.4120 0.9211 0.2223", "O": "0.1571 0.3829 0.7523; 0.6572 0.1177 0.7523; 0.1486 0.0073 0.7373; 0.6486 0.4929 0.7373; 0.1276 0.6916 0.7119; 0.6275 0.8086 0.7119; 0.1262 0.2156 0.6787; 0.6262 0.2845 0.6787; 0.2448 0.4770 0.6623; 0.7448 0.0232 0.6623; 0.2645 0.9728 0.6591; 0.7645 0.5273 0.6591; 0.8885 0.7937 0.6343; 0.3885 0.7064 0.6343; 0.3739 0.2086 0.6005; 0.8739 0.2915 0.6005; 0.7599 0.0248 0.5801; 0.2599 0.4753 0.5801; 0.7383 0.5232 0.5800; 0.2382 0.9769 0.5800; 0.1218 0.7065 0.5575; 0.6218 0.7937 0.5575; 0.6217 0.2916 0.5211; 0.1217 0.2085 0.5211; 0.2393 0.4765 0.5000; 0.7393 0.0236 0.5000; 0.2610 0.9765 0.5000; 0.7610 0.5236 0.5000; 0.8785 0.7916 0.4789; 0.3786 0.7085 0.4789; 0.3785 0.2064 0.4425; 0.8784 0.2937 0.4425; 0.7620 0.0232 0.4200; 0.2619 0.4769 0.4200; 0.7403 0.5248 0.4199; 0.2403 0.9753 0.4199; 0.1263 0.7086 0.3995; 0.6262 0.7915 0.3995; 0.6117 0.2937 0.3657; 0.1117 0.2063 0.3657; 0.2357 0.4728 0.3409; 0.7357 0.0273 0.3409; 0.2553 0.9769 0.3377; 0.7554 0.5231 0.3377; 0.3740 0.7155 0.3213; 0.8739 0.7845 0.3213; 0.3726 0.1915 0.2881; 0.8725 0.3085 0.2881; 0.3516 0.5072 0.2628; 0.8515 0.9928 0.2627; 0.3429 0.8824 0.2477; 0.8431 0.6172 0.2477", "Hf": "0.9514 0.3873 0.6986; 0.4514 0.1128 0.6986; 0.9779 0.8664 0.6961; 0.4779 0.6337 0.6961; 0.0324 0.1162 0.6208; 0.5323 0.3840 0.6208; 0.5402 0.8871 0.6183; 0.0402 0.6131 0.6183; 0.4624 0.1155 0.5405; 0.9625 0.3846 0.5405; 0.4661 0.6158 0.5391; 0.9661 0.8843 0.5391; 0.5342 0.3843 0.4609; 0.0341 0.1158 0.4609; 0.0378 0.6155 0.4595; 0.5378 0.8846 0.4595; 0.9600 0.3870 0.3817; 0.4599 0.1130 0.3817; 0.4678 0.6161 0.3792; 0.9678 0.8839 0.3792; 0.5223 0.3664 0.3040; 0.0222 0.1337 0.3039; 0.5487 0.8873 0.3014; 0.0488 0.6128 0.3014"}}, "notes_on_the_results": {"doubts": ["The bare film that its change counts from lies on another cut of the crystal, so that change includes rearranging the film from one cut to the other.", "The bare film that its change counts from is only metastable, 0.16 J/m² over one that has left the phase, in r²SCAN+rVV10."]}, "run_times": ["a crystal's r²SCAN+rVV10 relaxation in VASP, with steps from PET-MAD, 2 runs (12 to 24 atoms): 473 to 482 s each on 16 vCPUs (AMD EPYC).", "a search of the faces with the learned potential PET-MAD, 14 runs (72 to 84 atoms): 271 to 825 s each on 16 vCPUs (AMD EPYC, Intel Xeon).", "a film's r²SCAN+rVV10 relaxation in VASP, with steps from PET-MAD, 5 runs (72 atoms): 733 to 1,155 s each on 16 vCPUs (AMD EPYC, Intel Xeon).", "a film's r²SCAN+rVV10 relaxation in VASP, with steps from PET-MAD, 6 runs (84 atoms): 543 to 2,127 s each on 32 vCPUs (AMD EPYC, Intel Xeon).", "relaxations with the learned potential PET-MAD, 6 runs (72 to 84 atoms): 45 to 161 s each on 8 vCPUs (AMD EPYC, Intel Xeon).", "a film's single points in VASP, in r²SCAN+rVV10, r²SCAN, PBEsol and the LDA, with Bader's charges by critic2 (84 atoms): 2,582 s on 32 vCPUs (Intel Xeon).", "a film's one-shot HSE06 single point in VASP, after one in r²SCAN+rVV10, 2 runs (72 to 84 atoms): 1,160 to 1,204 s each on 32 vCPUs (AMD EPYC).", "a crystal's single points in VASP, in r²SCAN+rVV10, r²SCAN, PBEsol and the LDA, with Bader's charges by critic2 (24 atoms): 298 s on 8 vCPUs (AMD EPYC).", "a crystal's one-shot HSE06 single point in VASP, after one in r²SCAN+rVV10, 2 runs (24 atoms): 238 to 265 s each on 16 vCPUs (AMD EPYC, Intel Xeon).", "a crystal's single points in VASP, in r²SCAN+rVV10, r²SCAN, PBEsol and the LDA, with Bader's charges by critic2, 2 runs (12 to 24 atoms): 176 to 325 s each on 16 vCPUs (AMD EPYC).", "a crystal's one-shot HSE06 single point in VASP, after one in r²SCAN+rVV10 (12 atoms): 135 s on 8 vCPUs (AMD EPYC).", "a film's single points in VASP, in r²SCAN+rVV10, r²SCAN, PBEsol and the LDA, with Bader's charges by critic2 (72 atoms): 1,629 s on 16 vCPUs (AMD EPYC).", "a molecule's r²SCAN+rVV10 relaxation in VASP, and its single points in the other functionals (3 atoms): 457 s on 16 vCPUs (AMD EPYC)."]}